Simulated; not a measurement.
{"formula": "Ni6AlB2", "space_group": "Immm", "property": "relaxed structure and formation energy", "method": {"name": "r²SCAN", "program": "dft", "known_error": "On alloys and other crystals with few anions or none in our tests, it missed measured formation enthalpies by 0.05 eV per atom and volumes by 1.5% on average. Its competing phases and elements may have used any of our builds. Put on one zero, their energies agreed within 0.13 meV per atom in nine of ten, but about one magnetic run in fifty ended in another state."}, "notes": ["A learned potential took the relaxation's first steps, and DFT finished it. No distortion of lower symmetry was looked for, except any that an order of spins or orbitals brings, so the crystal may be unstable against one.", "The hull is built from a list of measured and predicted phases of these elements, in the same method. Most of those were relaxed by a learned potential and then loosely by DFT, which in a few left the potential's cell as it was.", "In our tests the cohesive energies of 22 transition metals missed by 0.4 eV per atom on average, and a compound carries its elements' errors in proportion.", "The states at the Fermi level are averaged over about 0.1 eV.", "A label such as Ni1 counts that element's sites, in the structure's order.", "The formation energy is relative to ferromagnetic fcc Ni, fcc Al and α-rhombohedral B.", "Our list of phases has no other structure of this formula, so none was compared."], "structure": {"cell": {"a": 6.648, "b": 6.849, "c": 7.544}, "sites": [["Ni", "8l", 0, 0.2095, 0.2418], ["Ni", "8m", 0.3059, 0, 0.3232], ["Ni", "8n", 0.295, 0.191, 0], ["Al", "2a", 0, 0, 0], ["Al", "2c", 0.5, 0.5, 0], ["B", "4g", 0, 0.3487, 0], ["B", "4j", 0.5, 0, 0.1197]], "relaxed_in": "r²SCAN", "before_relaxation": {"source": "a calculated one from the Alexandria database", "space_group": "Immm", "cell": {"a": 6.721, "b": 6.93, "c": 7.606}, "sites": [["Ni", "8l", 0, 0.2089, 0.2413], ["Ni", "8m", 0.3065, 0, 0.3236], ["Ni", "8n", 0.2946, 0.1908, 0], ["Al", "2a", 0, 0, 0], ["Al", "2c", 0.5, 0.5, 0], ["B", "4g", 0, 0.3489, 0], ["B", "4j", 0.5, 0, 0.1187]]}}, "values": {"formation_energy_eV_per_atom": -0.329, "energy_above_hull_meV_per_atom": 68, "cohesive_energy_eV_per_atom": 5.21, "band_gap_eV": 0.0, "states_at_fermi_level_per_eV_per_atom": 0.41, "unenhanced_sommerfeld_coefficient_mJ_per_K2_per_mol_of_atoms": 0.97, "density_g_per_cm3": 7.75, "volume_Å3_per_atom": 9.54, "magnetic_order": "none", "dimensions_of_bonding": 3, "is_polar": false, "nearest_neighbours_Å": {"B–B": 1.81, "Ni–B": 2.01, "Ni–Al": 2.32}, "neighbours": {"Ni1": "2 B at 2.06 and 2.25 Å, 2 Al at 2.32 and 2.42 Å and 8 Ni at 2.42 to 2.68 Å", "Ni2": "3 B (1 at 2.01 and 2 at 2.13 Å), 10 Ni at 2.42 to 2.77 Å and 1 Al at 2.43 Å", "Ni3": "3 B (2 at 2.09 and 1 at 2.24 Å), 2 Al at 2.36 and 2.52 Å and 10 Ni at 2.47 to 2.77 Å", "Al1": "8 Ni (4 at 2.32 and 4 at 2.36 Å) and 2 B at 2.39 Å", "Al2": "12 Ni (4 at 2.42, 4 at 2.43 and 4 at 2.52 Å) [icosahedron]", "B1": "8 Ni (2 at 2.06, 4 at 2.13 and 2 at 2.24 Å), 1 B at 2.07 Å and 1 Al at 2.39 Å", "B2": "1 B at 1.81 Å and 8 Ni (2 at 2.01, 4 at 2.09 and 2 at 2.25 Å)"}, "shortest_distances_of_other_pairs_Å": {"Al–Al": 3.77}, "lowest_mixture_of_other_formulas": [{"formula": "Ni20Al3B6", "space_group": "Fm-3m", "share_of_atoms": 0.829, "formation_energy_eV_per_atom": -0.395, "structure_is_from": "the Materials Project"}, {"formula": "Ni12AlB8", "space_group": "Cmce", "share_of_atoms": 0.133, "formation_energy_eV_per_atom": -0.328, "structure_is_from": "the Materials Project"}, {"formula": "NiAl", "space_group": "Pm-3m", "share_of_atoms": 0.038, "formation_energy_eV_per_atom": -0.676, "structure_is_from": "the Materials Project"}], "energy_above_that_mixture_meV_per_atom": 68}, "notes_on_the_results": {"notes": ["The relaxed crystal is itself among the listed phases, one from Alexandria.", "No lower state came from starting with parallel spins."]}, "run_times": {"relaxation_and_ground_state": ["The learned potential PET-OMat, first guess at the structure, which DFT may not use (18 atoms): 8 s on 4 vCPUs (AMD EPYC).", "r²SCAN single point, 2 runs (18 atoms): 17 s (192 k-points, light settings) and 22 s (4×4×4 k-mesh, spin-polarised) on 4 vCPUs (AMD EPYC).", "r²SCAN single point, 3 runs (18 atoms): from 9 s (192 k-points, spin-polarised, light settings) to 12 s (8×8×8 k-mesh) on 16 vCPUs (AMD EPYC), summing to 31 s.", "r²SCAN relaxation (18 atoms, 6×6×6 k-mesh, 6 steps): 14 s on 16 vCPUs (AMD EPYC).", "r²SCAN single point with band energies (18 atoms, 256 k-points, bands at 244 k-points): 29 s on 16 vCPUs (AMD EPYC).", "Together these used 23 vCPU-minutes."]}}